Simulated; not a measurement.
{"formula": "CoO", "space_group": "R-3m", "property": "relaxed structure and ground state", "method": {"name": "PBEsol", "program": "VASP 6.6.1", "in_general": "The crystal is relaxed with density functional theory in VASP, a plane-wave PAW code, using PBEsol, a GGA functional, with spin. DFT starts from a learned potential's guess (PET-MAD or PET-OMat) where that lies near the starting structure, and from the starting structure too where the guess goes far. A few collinear magnetic orders are tried wherever a moment survives, and the relaxation keeps the starting symmetry unless such an order lowers it. All this is at 0 K, for perfectly ordered crystals, without zero-point energy, spin–orbit coupling, a Hubbard U or long-range dispersion forces. VASP gives the energies, forces and stresses, and our own optimiser moves the atoms and the cell, with the stress corrected for the finite cutoff.", "caveats": ["The ground state's runs didn't search the filling of the open d or f shell, so a state of lower energy, perhaps with a gap, may have been missed."]}, "structure": {"cell": {"a": 2.751, "c": 8.01}, "sites": [["Co", "3a", 0, 0, 0], ["O", "3b", 0, 0, 0.5]], "relaxed_in": "PBEsol", "starting_structure": "a measured one from the Crystallography Open Database", "before_relaxation": {"space_group": "Fm-3m", "cell": {"a": 4.263}, "sites": [["Co", "4a", 0, 0, 0], ["O", "4b", 0.5, 0.5, 0.5]]}}, "values": {"volume_Å3_per_atom": 8.75, "density_g_per_cm3": 7.11, "formation_energy_eV_per_atom": -0.652, "band_gap_eV": 0.0, "magnetic_order": "antiferromagnetic", "net_spin_moment_μB_per_formula_unit": 0.0, "largest_atomic_spin_moment_μB": 2.27}, "measured": ["The calculation began from the structure of COD 1533087 (Sasaki et al., Proceedings of the Japan Academy Series B, 1979, doi:10.2183/pjab.55.43)."], "notes_on_the_results": {"notes": ["Relaxed CoO: space group R-3m, 2 atoms in the primitive cell, 8.75 Å³ per atom, 7.11 g/cm³", "The crystal began in space group Fm-3m with 2 atoms in the primitive cell, and lost some of that symmetry.", "Neighbours: Co has 6 O at 2.07 Å and 6 Co at 2.75 Å [CoO₆ octahedron, angles 83 to 97°]. O has 6 Co at 2.07 Å.", "Formation energy: −0.652 eV per atom, from ferromagnetic hcp Co (space group P6_3/mmc) and O₂ molecules.", "Magnetism: antiferromagnetic, with no net moment. Spins are parallel out to 2.75 Å, and opposed in all of the Co–Co pairs at 3.11 Å and in all at 4.15 Å. The spins form alternating (001) layers, 2.7 Å apart. In the usual cubic axes of the undistorted crystal, they are (111) layers. The pairs that O bridges at over 140° are Co–O–Co at 4.15 Å (180°), all opposed. The moments within atomic spheres, whose radii are about 0.4 of each atom's shortest bond and so grow with it, are Co ±2.27 μB.", "This is the lowest state found from 15 collinear starts. On the structure to which parallel spins first relaxed, rougher runs with fewer k-points give the states these energies in meV per Co, by the share of Co–Co pairs that are opposed: this order (half at 2.95 Å and all at 4.17 Å), −163; 1/4 at 2.95 Å and half at 4.17 Å, −102; 1/3 at 2.95 Å and 1/3 at 4.17 Å, −26; parallel, 0. With each relaxed and with the full k-points, this state lies 250 meV per Co below parallel spins. The list leaves out further states, from +5.2 up.", "Parallel spins gain 30 meV per Co on leaving the crystal's symmetry, under which the electrons share a degenerate level's orbitals equally. That comes from filling some of those orbitals rather than others, together with the distortion, and mostly from the filling if the atoms hardly move. The comparison of the orders allows for it.", "Band gap (PBEsol): none, so it is a metal. The density of states at the Fermi level, averaged over about 0.1 eV, is 0.80 per eV per atom."]}, "run_times": {"this_calculation": ["VASP, PBEsol single point, 20 runs (light settings): from 5 s (2 atoms, 9×9×9 k-mesh) to 51 s (8 atoms, 256 k-points, spin-polarised) on 16 vCPUs, summing to 6.0 min.", "The learned potential PET-OMat, finite-difference Hessian to precondition DFT's relaxation, 7 runs: from 6 s to 9 s (both of those: 4 atoms) on 4 vCPUs (AMD EPYC), summing to 53 s.", "VASP, PBEsol relaxation, 7 runs (spin-polarised): from 47 s (2 atoms, 13×13×13 k-mesh, 4 steps) to 3.8 min (4 atoms, 3,200 k-points, 3 steps) on 16 vCPUs (AMD EPYC), summing to 13 min.", "VASP, PBEsol single point with band energies (4 atoms, 3,200 k-points, bands at 319 k-points, spin-polarised): 1.7 min on 16 vCPUs (AMD EPYC).", "Together these used 5.7 vCPU-hours."]}}